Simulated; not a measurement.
{"formula": "Rh2SiSb", "space_group": "Pmn2_1", "property": "optical response and colour of a metal", "method": {"name": "r²SCAN", "program": "dft", "known_error": "In our tests on 21 metals, its reflectance near 633 nm missed the measured one by 4 percentage points in the median, but by 19 to 28 in copper, TiN and AuAl₂, and in an earlier test by 38 in VN."}, "notes": ["The spectrum is that of independent particles, without local fields or spin–orbit coupling. The free electrons' damping isn't calculated, but taken as 0.1 eV. The transitions between bands are smeared by 0.1 eV, and their lifetimes, which would smooth peaks and dips, are left out.", "A reflectance is a flat surface's at normal incidence, and the colour is that of its mirror reflection in daylight. They and ε are means over polarisations. The film is free-standing and has that mean ε, and the sunlight is AM1.5G. The sphere is far smaller than the wavelength, and a value for a range is a mean over photon energy.", "The lowest plasmon is taken as the first energy at which ε₁ rises through zero with an ε₂ under 2, or under 5 if that zero is sharp. The strongest peak of energy loss can lie far higher. Over 8 eV ε₁ often grazes zero, so the plasmon can be many eV wide, and another zero could have counted. Its energy hasn't been tested against measurement."], "values": {"unscreened_plasma_energy_of_free_electrons_eV": 3.68, "least_unscreened_plasma_energy_over_polarisations_eV": 2.65, "polarisation_of_plasmon_and_onset": "along a", "lowest_plasmon_eV": 19.51, "interband_onset_eV": null, "reflectance_percent": {"450 nm": 49, "550 nm": 49, "633 nm": 50, "650 nm": 50}, "permittivity_at_633_nm": {"ε1": 12, "ε2": 20}, "interband_ε2": {"0.5 eV": 3.6, "0.75 eV": 7.4, "1 eV": 11, "1.25 eV": 14, "1.5 eV": 15, "2 eV": 20, "3 eV": 15, "5 eV": 11}, "colour_CIELAB": {"L*": 76, "a*": -1, "b*": 1, "C*": 1}, "sunlight_absorbed_by_an_opaque_piece_percent": 52, "daylight_through_a_10_nm_film_percent": 23, "width_of_hyperbolic_range_eV": 0.13, "absorption_of_a_small_sphere_in_water_um2_per_um3": {"400 to 700 nm": 11, "700 to 1350 nm": 3.6}, "mean_interband_ε2_from_800_to_2500_nm": 11}, "structure": {"cell": {"a": 3.627, "b": 5.701, "c": 6.279}, "sites": [["Rh", "2a", 0, 0.2307, 0], ["Rh", "2a", 0, 0.7639, 0.1085], ["Si", "2a", 0, 0.0518, 0.3931], ["Sb", "2a", 0, 0.567, 0.7276]], "relaxed_in": "r²SCAN", "starting_structure": "a calculated one from the Open Quantum Materials Database"}, "ground_state": {"method": "r²SCAN", "program": "dft", "energy_above_hull_meV_per_atom": 93, "magnetic_order": "none"}, "notes_on_the_results": {"notes": ["The free electrons' plasma energy is 3.68 eV (4.9 along a, 2.7 along b and 3.0 along c). The plasmon is given for light polarised along a, where the crystal conducts best. That polarisation's ε₁ first rises through zero at 0.89 eV, but with an ε₂ of 10 that is too damped to count as a plasmon. The lowest zero that is sharp, or has little loss, is the plasmon at 19.51 eV. By axis, the lowest plasmons are: none under 8 eV (a zero at 0.89 eV is too damped) along a, 0.58 eV along b and none under 8 eV (a zero at 0.51 eV is too damped) along c.", "Up to 8 eV, the mean ε₂ of the transitions between bands has local peaks of 20 at 2.0 eV and 15 at 4.4 eV. For light polarised along a, the ε₂ of the transitions between bands is already over 1 at 0.3 eV, the lowest energy that is looked at, so no onset is given. A clear window, in which it stays under 1 just above the plasmon, is looked for only where the plasmon lies under 5 eV.", "At 633 nm, by axis, ε is 7.8 + 19i along a, 20 + 13i along b and 9.2 + 29i along c. Depending on the polarisation, it reflects 48% along a, 45% along b and 56% along c, a contrast of 10 points by the unrounded values.", "The absorption of a small sphere of it in water has no strong, clear peak between 0.5 and 5 eV, but rises to 41 μm² per μm³ by 5 eV. The sphere's plasmon needs ε₁ near −3.5 and a small ε₂.", "From 0.65 eV to 0.78 eV the crystal is hyperbolic: ε₁ is negative for one polarisation and positive for another, and in both larger in size than ε₂. The loss matters least at 0.72 eV, where ε is −18 + 9.6i along a, 8.5 + 4.6i along b and 16 + 17i along c. Its lower end is set by the positive ε₁, and just beyond it ε is 4.3 + 4.3i along b. Its upper end is set by the negative ε₁, and just beyond it ε is −9.3 + 9.4i along a."]}, "run_times": {"this_property": ["r²SCAN single point with independent-particle optics (8 atoms, 450 k-points, 225-point k-mesh for the optics, 114 bands, k·p interpolation between the k-points): 2.7 min on 4 vCPUs (Intel Xeon)."]}}